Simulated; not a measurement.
{"formula": "Rb3Co2PaO6", "space_group": "C2/m", "property": "orbital make-up of the electronic states", "method": {"name": "r²SCAN+U (U = 2.3 eV on Co), with Löwdin's projections of the states", "program": "our DFT code", "known_error": "In our tests on eleven compounds of Cr to Ni, VASP's U, which acts on other orbitals than our DFT code's, gave the d states 1 to 9 points more of the valence edge, in one made the lowest empty state another band's, and moved the d states' centre up by up to 0.4 eV and the anion's p down by up to 0.6 in the five where those were compared, while another choice of orbitals often changes a share by 10 to 60% of itself."}, "notes": ["Our DFT code projects the states on free atoms' orbitals, made orthogonal by Löwdin's method, and our own script averages over energy, so counts and shares are approximate.", "A shell's centre is the mean energy of the middle 80% of its filled states, over all its element's atoms, and its marks are the means around their 10% and 90% points. Its count includes its share of the bonds, so a formally empty shell has one too.", "What a shell has below the lowest energy that is counted, as in the 2s bands of N, O and F, is left out, so its count can be short.", "Energies are from the valence-band top, and states are counted down to −12 eV, or −17 for Rb 4p. A shell may have gaps between its marks, so its centre is a mean and needn't be a level. Weight in a distant band can pull a mark far out, and the centre too.", "The U lowers the filled states of the shell that it acts on and raises the empty ones, so these figures depend on its size.", "In reality the 5f states of Pa are much changed by spin–orbit coupling and by correlation, which are left out, so their figures are only a rough guide.", "The shares of the highest filled and the lowest empty state are means over any states that are degenerate with them. Those within 0.3 eV can differ, since a flatter band nearby can outweigh that state.", "The rest of the states lies in shells that aren't named, such as most elements' outer s, or in no orbital, as between the atoms. Most metals' empty p shells aren't projected on, so their neighbours' counts and shares take in part of that weight.", "The d shell of Pa is wide enough to take in part of the neighbours' states, so its weight in the filled states can be too high.", "These states are calculated without spin–orbit coupling, which would split Rb 4p.", "The remaining notes are on the crystal's structure and ground state.", "Few compounds of Pa have been made, so a missing competing phase is likelier than usual.", "In our tests on oxides, the gap in r²SCAN with a U missed measured ones by 0.5 eV on average, and was about as often too wide as too narrow.", "r²SCAN+U can choose the wrong magnetic order, or give one to a crystal that really has none."], "caution": "The crystal's structure or ground state is in some doubt; see the notes after the results.", "structure": {"cell": {"a": 5.702, "b": 9.924, "c": 6.705, "beta": 106.24}, "sites": [["Rb", "2a", 0, 0, 0], ["Rb", "4g", 0, 0.3266, 0], ["Co", "4h", 0, 0.1668, 0.5], ["Pa", "2d", 0, 0.5, 0.5], ["O", "4i", 0.2278, 0, 0.6762], ["O", "8j", 0.225, 0.3343, 0.6733]], "relaxed_in": "r²SCAN+U (U = 2.3 eV on Co)", "starting_structure": "a calculated one from the Alexandria database"}, "values": {"filled_shells": {"Rb 4p": {"electrons_per_atom": 5.9, "centre_eV": -11.04, "lower_mark_eV": -12.2, "upper_mark_eV": -10.4}, "Co 3d": {"electrons_per_atom": 7.2, "centre_eV": -2.85, "lower_mark_eV": -4.8, "upper_mark_eV": -0.5}, "Pa 6d": {"electrons_per_atom": 1.7, "centre_eV": -3.58, "lower_mark_eV": -5.2, "upper_mark_eV": -2.2}, "Pa 5f": {"electrons_per_atom": 1.6, "centre_eV": -1.95, "lower_mark_eV": -3.7, "upper_mark_eV": -0.8}, "O 2p": {"electrons_per_atom": 5.0, "centre_eV": -2.35, "lower_mark_eV": -4.2, "upper_mark_eV": -0.7}}, "shares_within_0.3_eV_of_the_valence_band_top_percent": {"O 2p": 54, "Co 3d": 40, "Pa 5f": 2, "the rest": 3}, "shares_within_0.3_eV_of_the_conduction_band_bottom_percent": {"Pa 5f": 60, "Co 3d": 33, "O 2p": 1, "Pa 6d": 1, "the rest": 6}, "shares_of_the_highest_filled_state_percent": {"Co 3d": 48, "O 2p": 45, "Pa 5f": 3, "the rest": 4}, "shares_of_the_lowest_empty_state_percent": {"Co 3d": 71, "Pa 5f": 24, "the rest": 5}, "other_spins_edge_below_the_valence_band_top_eV": 0.2, "other_spins_edge_above_the_conduction_band_bottom_eV": 0.07, "top_and_bottom_have_opposite_spins": false}, "ground_state": {"method": "r²SCAN+U", "program": "our DFT code", "energy_above_hull_meV_per_atom": 101, "magnetic_order": "ferromagnetic", "kind_of_order_is_decided_in_this_method": false}, "notes_on_the_results": {"notes": ["The highest energy at which Rb 4p holds most of the states is −10.12 eV, and the next band begins 4.95 eV above that.", "The remaining notes are on the crystal's structure and ground state.", "The magnetic order is undecided, since the lowest states are too close to rank with confidence.", "The electrons with a U may settle in several states, and this is the lowest that a search found in this cell."]}, "run_times": {"this_property": ["Our DFT code, r²SCAN+U single point with density of states (12 atoms, 144 k-points, 1,296-point k-mesh for the density of states, spin-polarised): 78 s on 16 vCPUs (Intel Xeon)."]}}